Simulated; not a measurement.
{"formula": "Sc3FeZn2", "space_group": "P4/mmm", "property": "optical response and colour of a metal", "method": {"name": "r²SCAN", "program": "dft", "known_error": "In our tests on 21 metals, its reflectance near 633 nm missed the measured one by 4 percentage points in the median, but by 19 to 28 in copper, TiN and AuAl₂, and in an earlier test by 38 in VN."}, "notes": ["The spectrum is that of independent particles, without local fields or spin–orbit coupling. The free electrons' damping isn't calculated, but taken as 0.1 eV. The transitions between bands are smeared by 0.1 eV, and their lifetimes, which would smooth peaks and dips, are left out.", "A reflectance is a flat surface's at normal incidence, and the colour is that of its mirror reflection in daylight. They and ε are means over polarisations. The film is free-standing and has that mean ε, and the sunlight is AM1.5G. The sphere is far smaller than the wavelength, and a value for a range is a mean over photon energy. The dip is the lowest clear local minimum from 390 to 750 nm, and its place is only rough.", "These are the figures of the magnetic order that is given, and can change much with that order. The plasma energy and colour can be far off if the moments are false.", "The lowest plasmon is taken as the first energy at which ε₁ rises through zero with an ε₂ under 2, or under 5 if that zero is sharp. The strongest peak of energy loss can lie far higher. Over 8 eV ε₁ often grazes zero, so the plasmon can be many eV wide, and another zero could have counted. Its energy hasn't been tested against measurement.", "The remaining notes are on the crystal's structure and ground state.", "r²SCAN puts the magnetic metals Cr, Fe and Co too low in energy beside many of their compounds, so one that has been made can seem unstable, most of all where that element is among its competing phases.", "r²SCAN can give a metal moments that are too large, or that the real one lacks, and can choose the wrong order."], "caution": "The crystal's structure or ground state is in some doubt; see the notes after the results.", "structure": {"cell": {"a": 3.271, "c": 10.034}, "sites": [["Sc", "1a", 0, 0, 0], ["Sc", "2g", 0, 0, 0.3452], ["Fe", "1d", 0.5, 0.5, 0.5], ["Zn", "2h", 0.5, 0.5, 0.1719]], "relaxed_in": "r²SCAN", "starting_structure": "a calculated one from the Alexandria database"}, "values": {"unscreened_plasma_energy_of_free_electrons_eV": 4.43, "least_unscreened_plasma_energy_over_polarisations_eV": 3.51, "polarisation_of_plasmon_and_onset": "across c", "lowest_plasmon_eV": 13.55, "interband_onset_eV": null, "reflectance_percent": {"450 nm": 45, "550 nm": 42, "633 nm": 41, "650 nm": 41}, "permittivity_at_633_nm": {"ε1": 2.5, "ε2": 11}, "dip_in_reflectance": {"wavelength_nm": 650, "reflectance_percent": 41}, "interband_ε2": {"0.5 eV": 58, "0.75 eV": 22, "1 eV": 14, "1.25 eV": 17, "1.5 eV": 11, "2 eV": 11, "3 eV": 13, "5 eV": 7.8}, "colour_CIELAB": {"L*": 71, "a*": 1, "b*": -4, "C*": 4}, "sunlight_absorbed_by_an_opaque_piece_percent": 46, "daylight_through_a_10_nm_film_percent": 35, "width_of_hyperbolic_range_eV": 0.0, "absorption_of_a_small_sphere_in_water_um2_per_um3": {"400 to 700 nm": 17, "700 to 1350 nm": 9.7}, "mean_interband_ε2_from_800_to_2500_nm": 20}, "ground_state": {"method": "r²SCAN", "program": "dft", "energy_above_hull_meV_per_atom": 67, "magnetic_order": "ferromagnetic", "kind_of_order_is_decided_in_this_method": false}, "notes_on_the_results": {"notes": ["The free electrons' plasma energy is 4.43 eV (4.8 across c and 3.5 along c). The plasmon is given for light polarised across c, where the crystal conducts best. That polarisation's ε₁ first rises through zero at 1.75 eV, but with an ε₂ of 12 that is too damped to count as a plasmon. The lowest zero that is sharp, or has little loss, is the plasmon at 13.55 eV.", "Up to 8 eV, the mean ε₂ of the transitions between bands has a local peak of 14 at 2.8 eV. For light polarised across c, the ε₂ of the transitions between bands is already over 1 at 0.3 eV, the lowest energy that is looked at, so no onset is given. A clear window, in which it stays under 1 just above the plasmon, is looked for only where the plasmon lies under 5 eV.", "At 633 nm, depending on the polarisation, it reflects 42% across c and 38% along c, a contrast of 4 points.", "The absorption of a small sphere of it in water has no strong, clear peak between 0.5 and 5 eV, but rises to 65 μm² per μm³ by 5 eV. The sphere's plasmon needs ε₁ near −3.5 and a small ε₂.", "From 3.61 eV to 4.08 eV, ε₁ is negative for one polarisation and positive for another, and that is the widest of several such stretches. But to count as hyperbolic it has to be larger in size than ε₂ in both, and no such range is 0.05 eV wide. Within that stretch it comes nearest at 3.88 eV, where ε is 0.73 + 9.8i across c and −2.0 + 11i along c.", "The remaining notes are on the crystal's structure and ground state.", "The magnetic order is undecided, since the lowest states are too close to rank with confidence."]}, "run_times": {"this_property": ["r²SCAN single point with independent-particle optics (6 atoms, 968 k-points, 484-point k-mesh for the optics, 92 bands, k·p interpolation between the k-points, spin-polarised): 1.9 min on 4 vCPUs (Intel Xeon)."]}}